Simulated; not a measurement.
{"property": "how strain changes a point defect's energies", "host": "orthorhombic NiSi", "formula": "NiSi", "defect": "vanadium on a site of Ni", "symbol": "V_Ni", "method": "Plane-wave PAW DFT, in a supercell of 96 sites with 4×4×4 k-points, Methfessel–Paxton smearing of 0.2 eV and the defect's own symmetry, at 0 K and without vibrations, dispersion or spin–orbit coupling. It started on that site and was rattled and relaxed, and no other site was searched. PBEsol relaxed the atoms to 0.005 eV/Å without strain, and to 0.01 at each strain of the series. r²SCAN and RPBE each moved the atoms again, without strain. Each method has its own lattice and elastic constants, and its cutoff's middle is 390 eV in PBEsol, 570 eV in r²SCAN and 390 eV in RPBE. Each relaxed cell was searched for lower electronic states of that symmetry. A strained one starts from the unstrained structure and magnetic order, so another form may come lower under strain. Dipoles come from the stress less the perfect supercell's, averaged over the defect's own symmetry.", "known_error": "On about 4×4×4 k-points the main method (PBEsol, or RPBE in Fe, Co and Ni) missed 63 measured volumes of solutes and vacancies in elemental metals by just over 25% of their mean size on average, with every clear sign right, which narrowly fails a mark that was set beforehand. It was worst in iron and for both vacancies that were checked, whose contractions came out about twice the measured ones. No compound was checked. The series' departures from straight lines depend on the k-mesh, and are unsure.", "definitions": "Strain and stress are positive in tension. The conventional cell's a lies along x and its b in the plane of x and y, and tensors are listed as xx, yy, zz, yz, xz and xy. The elastic dipole is minus the formation energy's slope in the strain, with the atoms' chemical potentials fixed. The relaxation volume is that energy's slope in the pressure, where 1 Å³ is 6.24 meV/GPa. It's the crystal's change of volume at a fixed number of sites. An atom's listed neighbours are only its nearest, and may leave out bonds that are over about a tenth longer. Under biaxial strain the crystal is a film on the named plane with a free face, and under uniaxial stress a bar along the named direction with free sides, both by linear elasticity.", "notes": ["In this host the slopes under biaxial strain or uniaxial stress depend on the k-mesh, and are rough. In four repeats on a finer k-mesh in this host, a slope under biaxial strain or uniaxial stress moved by 12 to 43% of its record's largest."], "host_crystal": {"space_group": "Pnma", "a_b_c_Å": {"PBEsol": [5.099, 3.359, 5.511], "r²SCAN": [5.111, 3.345, 5.568], "RPBE": [5.213, 3.378, 5.667]}, "volume_per_atom_Å3": {"PBEsol": 11.8, "r²SCAN": 11.9, "RPBE": 12.48}, "bulk_modulus_GPa": {"PBEsol": 182, "r²SCAN": 179, "RPBE": 156}, "elastic_constants_in_PBEsol_GPa": {"C11": 294, "C12": 178, "C13": 100, "C22": 244, "C23": 165, "C33": 246, "C44": 119, "C55": 142, "C66": 141}}, "structure_in_PBEsol": {"point_group_within_0.04_Å": "m", "in_words": "One V has 6 Si at 2.31 to 2.43 Å, and lies 0.17 Å from a site of Ni, which in the perfect crystal has 6 neighbours at a mean 2.33 Å.", "nearest_atoms_Å": ["V 0.00 0.00 0.00", "Si -1.80 0.00 -1.44", "Si 1.58 1.76 -0.43", "Si 1.58 -1.76 -0.43", "Si -1.05 -1.62 1.43", "Si -1.05 1.62 1.43", "Si 0.76 0.00 2.31"]}, "change_in_the_cell's_moment_μB": {"PBEsol": 0.0, "r²SCAN": 1.1, "RPBE": 0.0}, "guest's_moment_μB": {"PBEsol": 0.0, "r²SCAN": 0.7, "RPBE": 0.0}, "Bader_charges_and_volumes_in_PBEsol": "V +0.70 e and 10.1 Å³; the perfect host's Ni -0.57 e and 12.2 Å³; the perfect host's Si +0.57 e and 11.4 Å³", "elastic_dipole_eV": {"PBEsol": [5.8, 3.4, 7.2, 0.0, 1.2, 0.0], "r²SCAN": [6.3, 3.6, 8.6, 0.0, 0.4, 0.0], "RPBE": [5.0, 2.3, 7.3, 0.0, 0.9, 0.0]}, "relaxation_volume_Å3": {"PBEsol": 5.4, "r²SCAN": 6.1, "RPBE": 5.6}, "slopes_of_the_formation_energy": {"meV_per_%_of_biaxial_strain": {"(0 0 1)": {"PBEsol": -15, "r²SCAN": -14, "RPBE": -1}}, "meV_per_%_of_strain_under_uniaxial_stress": {"[1 0 0]": {"PBEsol": -40, "r²SCAN": -43, "RPBE": -41}}}, "agreement_of_the_methods": "Each of the defect's volumes and slopes has 3 methods. Of the 3 that aren't close to zero, they agree on every sign, and their range is a median 11% of the largest size.", "series_in_PBEsol": {"hydrostatic_pressure": {"volume_change_%": [-1.5, 0.0, 1.5], "pressure_GPa": [2.82, 0.0, -2.63], "defect": {"change_in_formation_energy_meV": [93, 0, -91], "mean_distance_from_V_to_its_6_nearest_Si_Å": [2.387, 2.396, 2.406]}}, "biaxial_strain_on_(0 0 1)": {"strain_%": [-2.0, -1.0, 0.0, 1.0, 2.0], "stress_GPa": [-6.68, -3.2, 0.0, 2.91, 5.59], "volume_change_per_unit_strain": 0.92, "defect": {"change_in_formation_energy_meV": [-10, 4, 0, -24, -59], "mean_distance_from_V_to_its_6_nearest_Si_Å": [2.376, 2.386, 2.396, 2.407, 2.417]}}, "uniaxial_stress_along_[1 0 0]": {"strain_%": [-1.0, 0.0, 1.0], "stress_GPa": [-1.74, 0.0, 1.46], "volume_change_per_unit_strain": 0.32, "defect": {"change_in_formation_energy_meV": [40, 0, -43], "mean_distance_from_V_to_its_6_nearest_Si_Å": [2.396, 2.396, 2.396]}}}, "run_times": ["PBEsol relaxation, in the DFT code (96 atoms): 53 s on 32 vCPUs (Intel Xeon).", "PBEsol relaxation and search for lower states of the perfect supercell, in the DFT code (96 atoms): 40 s on 32 vCPUs (AMD EPYC).", "PBEsol relaxation and search for lower states, in the DFT code (96 atoms): 451 s on 32 vCPUs (Intel Xeon).", "PBEsol relaxations and searches for lower states under strain of the perfect supercell, in the DFT code, 3 runs (96 atoms): 86 to 167 s each on 32 vCPUs (AMD EPYC).", "PBEsol relaxations and searches for lower states under strain, in the DFT code, 3 runs (96 atoms): 452 to 1,511 s each on 32 vCPUs (AMD EPYC, Intel Xeon).", "r²SCAN relaxation and search for lower states of the perfect supercell, in the DFT code (96 atoms): 93 s on 32 vCPUs (AMD EPYC).", "r²SCAN relaxation and search for lower states, in the DFT code (96 atoms): 953 s on 32 vCPUs (Intel Xeon).", "RPBE relaxation and search for lower states of the perfect supercell, in the DFT code (96 atoms): 44 s on 32 vCPUs (AMD EPYC).", "RPBE relaxation and search for lower states, in the DFT code (96 atoms): 526 s on 32 vCPUs (Intel Xeon)."]}